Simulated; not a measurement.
{"formula": "Ti6Rh5Zn", "space_group": "C2/m", "property": "electric field gradients and quadrupole couplings", "method": {"name": "r²SCAN", "program": "dft", "known_error": "In our tests on 74 crystals, none a known magnet or with a U, 83 quadrupole couplings lay typically 10% from the measured ones, but small ones can be far off, and in four salts with nearly degenerate d orbitals Fe's Mössbauer splittings were mostly 1.6 to 3 times too large."}, "notes": ["The gradients are for atoms at rest. Vzz is the tensor's principal value of largest size. A coupling is the size of eQVzz/h, for the isotope's tabulated quadrupole moment Q (Stone, IAEA, INDC(NDS)-0833, 2021). A site's number counts its element's sites in the structure's order.", "The gradients are those of the magnetic state, whose order, uneven filling of the orbitals or slight distortion can give a site a gradient or an asymmetry that the structure's symmetry forbids. Where it makes a site's atoms differ, the largest is given. An NQR line leaves out the hyperfine field of that order, which would split it."], "caution": "Some of these results are doubtful; see the notes after them.", "values": {"sites": {"Ti1": {"Vzz_1e21_V_per_m2": 2.51, "asymmetry": 0.47, "isotope": "49Ti", "quadrupole_coupling_size_MHz": 15.0, "highest_NQR_line_MHz": 3.15}, "Ti2": {"Vzz_1e21_V_per_m2": 1.47, "asymmetry": 0.92, "isotope": "49Ti", "quadrupole_coupling_size_MHz": 8.79, "highest_NQR_line_MHz": 1.71}, "Rh1": {"Vzz_1e21_V_per_m2": -2.11, "asymmetry": 0.74}, "Rh2": {"Vzz_1e21_V_per_m2": -2.32, "asymmetry": 0.35}, "Rh3": {"Vzz_1e21_V_per_m2": -5.37, "asymmetry": 0.66}, "Zn": {"Vzz_1e21_V_per_m2": -0.97, "asymmetry": 0.62, "Vzz_axis": "at 59° to its shortest bond (to Ti)", "isotope": "67Zn", "quadrupole_coupling_size_MHz": 2.85, "highest_NQR_line_MHz": 0.802}}}, "structure": {"cell": {"a": 13.687, "b": 5.938, "c": 4.504, "beta": 102.82}, "sites": [["Ti", "4g", 0, 0.2494, 0], ["Ti", "8j", 0.1756, 0.2482, 0.637], ["Rh", "2c", 0, 0, 0.5], ["Rh", "4i", 0.1569, 0, 0.1141], ["Rh", "4i", 0.3452, 0, 0.8945], ["Zn", "2d", 0, 0.5, 0.5]], "relaxed_in": "r²SCAN", "starting_structure": "a calculated one from the Alexandria database"}, "ground_state": {"method": "r²SCAN", "program": "dft", "energy_above_hull_meV_per_atom": 45, "magnetic_order": "antiferromagnetic"}, "notes_on_the_results": {"notes": ["At Ti1, Ti2, Rh1, Rh2 and Rh3, a coarser mesh of k-points may change the gradient by up to a quarter, or by 0.04 × 10²¹ V/m² where it is small.", "Where the asymmetry is near 1, Vzz's sign and axis say little.", "The remaining notes are on the crystal's structure and ground state.", "Only some starts reach its moments, and DFT often gives such a metal moments that the real one lacks, so this one's may not be real."]}, "run_times": {"this_property": ["r²SCAN single point with electric field gradients, 2 runs (24 atoms, spin-polarised): 3.0 min (288 k-points) and 4.8 min (525 k-points) on 16 vCPUs (Intel Xeon)."]}}